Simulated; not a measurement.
{"step": "Zr(CH3O)(MeCp)2(CH2)* → Zr(CH3O)(MeCp)2* + CH2*", "abbreviations": {"MeCp": "methylcyclopentadienyl, C6H7"}, "face": "D0₂₃-ZrAl₃(110)", "about": "Part of a network of reactions for the thermal atomic layer deposition of ZrAl3 on itself. The slab was cut from the crystal at rev-vdW-DF2's lattice (a = 4.007, c = 17.296 Å), and is 8.6 Å thick, with its lowest 57% of atoms held and Al outermost. In rev-vdW-DF2 it had the lowest surface energy of 26 endings of 5 low-index faces that aren't polar, each in its smallest cell, at chemical potentials midway between those of the film's equilibria with its two neighbouring solids. In rev-vdW-DF2's tests of this slab with Cl, CO and an adatom, a finer k-mesh than the energies' moved an energy of adsorption by up to 0.03 eV (1.9%), a wider cell (where the site was the same) by 0.01 eV (0.7%), and more held layers by 0.05 eV (3.6%), where the percentages are of those energies' mean size. The film is taken to be this form of the crystal, though it may grow in another, or be amorphous.", "method": "Plane-wave PAW DFT in our DFT code. rev-vdW-DF2 made the structures and vibrations, from starts that learned potentials proposed, and r²SCAN+rVV10, optB88-vdW and RPBE are single points on those structures. optB88-vdW is close kin to rev-vdW-DF2, so their agreement shows little, and RPBE has no dispersion, so it binds large fragments too weakly. A star marks what is adsorbed. Each fragment is alone in its cell on a clean face, where a film that grows is crowded and rough. Energies are electronic, with no zero-point energy unless they say so. The slab is Al110Zr30, with its lowest 80 atoms held, in a cell of 2.45 nm² by 27.5 Å, with a dipole correction. Its k-mesh is 2×2 shifted for structures and 2×2 shifted for energies, which are extrapolated from a Gaussian smearing of 0.2 eV. Each energy had a search for lower electronic states. rev-vdW-DF2's also tested for a magnet, and the other methods have spin only where it found one. Wavenumbers are with the slab held still, so by the reduced mass the stretch of a bond to one of its atoms is too low, by up to about half where that atom is much the lighter. Reactants and products are each at their lowest found, and apart, from runs that aren't among those timed here. Atoms count as bonded within 1.22 times the sum of their covalent radii plus 0.1 Å, and hollows of different stacking aren't told apart.", "search": "The learned potential PET-MAD began 18 scans and 40 guesses with the bonds half made, and refined the lowest, which it also tried at 24 other places. Another learned potential climbed from 32 copies of the lowest tops. DFT tried 3 of the lowest paths, and a lower one may exist. Moves between sites and conformers are taken to be faster than the step. One calculator jumped between all these structures, which is the likely cause of any warning on its trajectory's energy.", "known_errors": ["Against 15 barriers of small molecules on Ru, Rh, Ir and NiAl, derived from measurements (three are those of functionals that match molecular beams, one of them RPBE), the mean absolute error was 0.41 eV (46% of the mean size) in rev-vdW-DF2, 0.50 (55%) in r²SCAN+rVV10, 0.35 (39%) in optB88-vdW and 0.16 (18%) in RPBE. On average rev-vdW-DF2 put the 7 from the gas 0.56 eV (77%) too low, the 5 splittings on the surface 0.29 eV (31%) too low and the 3 recombinations 0.28 eV (22%) too high. In rev-vdW-DF2, 29 differences between them of over 0.2 eV (0.87 on average) were 58% off, and 86% had the right sign. So rev-vdW-DF2 missed our pass mark (0.2 eV and 25%, with differences under 50% off and 85% right in sign). RPBE met it. Trends between faces are barely tested. No measured case had a halogen, a precursor or a large ligand, or was on Mo or a silicide.", "In all 26 whole reactions that were checked against tabulated enthalpies (of metal halides, carbonyls and RuO₄), all four methods put the way from the gaseous precursor to the film too far uphill, by a mean 1.6 to 1.9 eV a molecule (47% to 57% of the mean size). Their spread doesn't show this error, and how it's shared among the steps is unknown.", "A random 162 steps were searched again on PET-MAD alone, about three times as hard and from another seed. In rev-vdW-DF2 its top was over 0.1 eV lower (about 14% of a typical barrier) in 24, and that much higher in 11. Only 10 of the lower ones were converged saddles that lead to the products, and those were at most 0.5 eV lower.", "As a test of the program alone, VASP made r²SCAN+rVV10 single points on the same structures for 1099 steps of smaller fragments without spin. Its barriers differed from our DFT code's by a mean 0.004 eV (0.6% of their mean size), and by at most 0.03."], "outcome": "On the lowest proposed path DFT found no saddle, and its products relaxed straight back to the reactants. The path may rise further, so the barrier is a lower bound for it. The top is no stationary point: DFT relaxed it with its reacting coordinates held where PET-MAD's path was highest, and with springs on any other bond within the adsorbate that was about to part.", "top_above_the_reactants_eV": {"rev-vdW-DF2": 1.15, "r²SCAN+rVV10": 1.18, "optB88-vdW": 1.11, "RPBE": 1.0, "range": "0.18 eV, 16% of their mean size (0.07 eV without RPBE)"}, "reaction_energy_eV": {"rev-vdW-DF2": -0.23, "r²SCAN+rVV10": -0.11, "optB88-vdW": -0.25, "RPBE": -0.41, "range": "0.30 eV, 120% of their mean size (0.14 eV without RPBE)", "signs": "agree"}, "rates": {"about": "By transition-state theory, at kT/h over the highest in free energy of the top and the two sides, with no tunnelling, diffusion or count of equivalent paths. Where two fragments meet, a constant is per site, and is to be multiplied by both coverages. The adsorbate's atoms vibrate harmonically on a rigid slab, with imaginary modes and those under 50 cm⁻¹ raised to that, which understates the entropy of what is loosely bound.", "°C": [200, 300, 400], "forward": {"rev-vdW-DF2_zero_point_change_to_the_top_eV": -0.08, "rev-vdW-DF2_prefactor_over_the_top_at_300_°C_per_s": "9.4e+12", "log10_rate_constant_per_s": {"rev-vdW-DF2": [1.6, 3.6, 5.1], "r²SCAN+rVV10": [1.3, 3.4, 4.8], "optB88-vdW": [2.0, 4.0, 5.4], "RPBE": [3.2, 4.9, 6.2], "range": [1.9, 1.5, 1.4], "range_without_RPBE": [0.7, 0.6, 0.6]}}, "backward": {"rev-vdW-DF2_zero_point_change_to_the_top_eV": -0.05, "rev-vdW-DF2_prefactor_over_the_top_at_300_°C_per_s": "2.5e+12", "log10_rate_constant_per_s": {"rev-vdW-DF2": [-1.8, 0.7, 2.5], "r²SCAN+rVV10": [-0.8, 1.5, 3.2], "optB88-vdW": [-1.6, 0.9, 2.6], "RPBE": [-2.2, 0.4, 2.2], "range": [1.4, 1.1, 1.0], "range_without_RPBE": [1.0, 0.8, 0.7]}}}, "in_rev-vdW-DF2": {"apart": {"Zr(CH3O)(MeCp)2(CH2)*": "Zr to 2 Al; C to 2 Al; O to 1 Al", "Zr(CH3O)(MeCp)2*": "Zr to 2 Al; O to 1 Al", "CH2*": "C to 2 Al"}, "along_the_path": {"before": {"eV_against_the_top_on_the_structures_mesh": -0.41, "parting_Zr1–C2_Å": 2.45, "bonded": "Zr to 1 Al; C to 2 Al and 1 Zr; O to 1 Al"}, "top": {"eV_against_the_top_on_the_structures_mesh": 0.0, "parting_Zr1–C2_Å": 3.77, "bonded": "Zr to 1 Al; C to 2 Al and 1 Zr; O to 1 Al"}}, "at_the_top": {"bonds_to_the_slab_Å": {"Zr1–Al(s)": [3.34], "C2–Al(s)": [2.0, 2.0], "C2–Zr(s)": [2.78], "O35–Al(s)": [1.88]}, "own_bonds_Å": {"Zr1–C9": 2.54, "C5–C9": 1.5, "Zr1–C10": 2.48, "C9–C10": 1.42, "Zr1–C12": 2.47, "C10–C12": 1.43, "Zr1–C14": 2.52, "C12–C14": 1.42, "Zr1–C16": 2.53, "C9–C16": 1.43, "C14–C16": 1.42, "Zr1–C22": 2.54, "C18–C22": 1.5, "Zr1–C23": 2.48, "C22–C23": 1.42, "Zr1–C25": 2.47, "C23–C25": 1.43, "Zr1–C27": 2.52, "C25–C27": 1.42, "Zr1–C29": 2.54, "C22–C29": 1.42, "C27–C29": 1.42, "Zr1–O35": 2.14, "C31–O35": 1.43}, "bader_charge_e": -1.63, "bader_charges_e": {"Zr1": 1.82, "C2": -1.47, "C5": 0.04, "C9": -0.13, "C10": -0.16, "C12": -0.18, "C14": -0.13, "C16": -0.18, "C18": 0.04, "C22": -0.13, "C23": -0.16, "C25": -0.18, "C27": -0.15, "C29": -0.17, "C31": 0.47, "O35": -1.37}, "work_function_eV": {"clean": 4.21, "with_it": 3.5}, "d_band_centre_of_the_bonded_atoms_when_clean_eV": 1.24, "moment_of_the_cell_μB": 0.73, "largest_move_of_a_slab_atom_Å": 0.24, "wavenumbers_cm-1": "33 40 52 54 64 72 78 85 95 128 129 143 152 162 181 187 202 218 261 268 301 313 319 325 330 338 355 371 438 440 471 580 589 594 596 601 623 624 733 756 770 781 786 828 834 836 846 866 879 920 923 959 965 995 1009 1012 1020 1022 1036 1040 1054 1057 1127 1145 1219 1221 1226 1227 1230 1337 1344 1363 1367 1373 1378 1390 1393 1412 1426 1426 1433 1434 1446 1449 1473 1477 2749 2893 2910 2931 2936 2963 2980 2984 2986 3013 3015 3078 3094 3106 3114 3127 3131 3140 3146", "structure_Å": "Zr1 0.00 0.00 3.25; C2 -2.19 -1.84 0.79; H3 -2.64 -2.63 1.42; H4 -1.72 -1.09 1.48; C5 -0.68 -3.58 3.58; H6 -0.33 -4.48 4.11; H7 -0.77 -3.84 2.52; H8 -1.68 -3.34 3.97; C9 0.30 -2.46 3.79; C10 0.48 -1.71 4.99; H11 -0.14 -1.80 5.87; C12 1.65 -0.90 4.86; H13 2.07 -0.25 5.62; C14 2.21 -1.17 3.58; H15 3.10 -0.70 3.16; C16 1.38 -2.10 2.92; H17 1.54 -2.49 1.91; C18 -3.29 -0.85 4.44; H19 -4.23 -0.47 4.86; H20 -2.91 -1.61 5.13; H21 -3.52 -1.33 3.48; C22 -2.31 0.27 4.27; C23 -1.34 0.71 5.22; H24 -1.16 0.26 6.19; C25 -0.68 1.87 4.71; H26 0.07 2.46 5.22; C27 -1.27 2.17 3.45; H28 -0.99 2.99 2.79; C29 -2.25 1.18 3.17; H30 -2.87 1.13 2.28; C31 2.28 2.08 2.55; H32 2.03 3.12 2.28; H33 3.28 1.83 2.14; H34 2.31 1.99 3.65; O35 1.30 1.18 2.03; Al(s) 1.05 0.84 0.19; Zr(s) -1.25 -0.33 -1.36; Al(s) -1.01 -3.07 -0.27; Al(s) -3.83 -1.36 -0.25"}}, "notes": ["Whatever has over nine atoms other than H is in a wider cell than the rest. Each energy is taken against its own cell's clean slab."], "run_times": ["a search for a fragment's poses with the learned potential PET-MAD (175 atoms): 2,115 s on 16 vCPUs (AMD EPYC).", "a search for a step's saddles with the learned potential PET-MAD (175 atoms): 4,154 s on 16 vCPUs (Intel Xeon).", "rev-vdW-DF2 search for a saddle and its ends in our DFT code, with the learned potential PET-MAD choosing the steps, 2 runs (175 atoms): 735 to 6,167 s each on 16 vCPUs (AMD EPYC).", "rev-vdW-DF2 relaxation of a slab in our DFT code (140 atoms): 65 s on 16 vCPUs (AMD EPYC).", "rev-vdW-DF2 single point on a slab in our DFT code, with a search for lower electronic states, 3 runs (140 to 175 atoms): 54 to 376 s each on 16 vCPUs (AMD EPYC).", "r²SCAN+rVV10 single point on a slab in our DFT code, with a search for lower electronic states, 2 runs (140 to 175 atoms): 318 to 1,000 s each on 16 vCPUs (Intel Xeon).", "optB88-vdW single point on a slab in our DFT code, with a search for lower electronic states, 2 runs (140 to 175 atoms): 87 to 265 s each on 16 vCPUs (AMD EPYC, Intel Xeon).", "RPBE single point on a slab in our DFT code, with a search for lower electronic states, 2 runs (140 to 175 atoms): 33 to 357 s each on 16 vCPUs (AMD EPYC, Intel Xeon).", "searches for saddles and their ends with a learned potential, and not DFT (175 atoms): 24 s on one shared H100.", "rev-vdW-DF2 force constants of an adsorbate by finite differences in our DFT code, 6 runs (175 atoms): 1,874 to 5,093 s each on 16 vCPUs (AMD EPYC, Intel Xeon)."]}